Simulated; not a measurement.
{"formula": "Ba2RhZn", "space_group": "R3m", "property": "plasma frequency and Fermi velocity", "method": {"name": "r²SCAN+rVV10", "program": "The DFT code and BoltzTraP2 26.3.1", "known_error": "In our tests on 28 metals, its plasma frequencies missed the measured ones by 13% in the median and were mostly too high, most of all in the magnets Fe and FeSn, at 1.7 and 2.6 times the measured."}, "notes": ["BoltzTraP2 interpolated the bands from 438 irreducible k-points. The sums over the Fermi surface are at 300 K, without spin–orbit coupling. The plasma frequency is Drude's, unscreened. All electrons are taken to have one mean free path λ, which isn't calculated. Correlations that make electrons heavier are left out.", "These are the figures of the magnetic order that is given, and can change much with that order."], "caution": "The crystal's structure or ground state is in some doubt; see the notes after the results.", "structure": {"cell": {"a": 4.426, "c": 25.045}, "sites": [["Ba", "3a", 0, 0, 0], ["Ba", "3a", 0, 0, 0.1677], ["Rh", "3a", 0, 0, 0.4167], ["Zn", "3a", 0, 0, 0.7506]], "relaxed_in": "r²SCAN+rVV10", "starting_structure": "a calculated one from the Alexandria database"}, "values": {"plasma_frequency_eV": 2.61, "rms_fermi_velocity_1e5_m_per_s": 3.56, "resistivity_times_mean_free_path_1e-16_ohm_m2": 27.7, "lowest_plasma_frequency_eV": 2.52, "highest_plasma_frequency_eV": 2.66, "resistivity_times_mean_free_path_along_best_axis_1e-16_ohm_m2": 27.5, "resistivity_times_mean_free_path_along_worst_axis_1e-16_ohm_m2": 28.0, "spin_polarisation_of_current_percent": -4}, "ground_state": {"method": "r²SCAN+rVV10", "program": "dft", "energy_above_hull_meV_per_atom": 0, "magnetic_order": "ferromagnetic", "kind_of_order_is_decided_in_this_method": false}, "notes_on_the_results": {"notes": ["The plasma frequency is 2.66 eV in the ab plane and 2.52 along c, with a root mean square of 2.61.", "The resistivity times λ is 27.5 × 10⁻¹⁶ Ω m² in the ab plane and 28.0 along c, with a harmonic mean of 27.7.", "The mean plasma frequency is 1.80 eV for the majority spin and 1.89 eV for the minority spin, which add in squares. In these sums the two spins have 0.32 and 0.41 states per eV and atom, with root-mean-square velocities of 3.71 and 3.43 × 10⁵ m/s. With one relaxation time, the current's spin polarisation is 4%, in favour of the minority spin.", "The remaining notes are on the crystal's structure and ground state.", "The magnetic order is undecided, since no order with opposed spins was tried. DFT often gives a metal weak moments that the real one lacks, so this one's may not be real."]}, "run_times": {"this_property": ["r²SCAN+rVV10 single point with band energies, 5 runs (4 atoms, 1,728 k-points, spin-polarised): from 27 s (bands at 66 k-points) to 61 s (bands at 320 k-points) on 16 vCPUs (AMD EPYC), summing to 3.2 min.", "BoltzTraP2, band interpolation and Boltzmann transport, 3 runs (4 atoms, 5 bands): from 4 s (66 irreducible k-points) to 5 s (169 irreducible k-points) on 4 vCPUs (AMD EPYC), summing to 13 s.", "Together these used 53 vCPU-minutes."]}}